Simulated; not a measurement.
{"formula": "RbAgSbCl6", "space_group": "P312", "property": "effective masses", "method": {"name": "r²SCAN+rVV10 without spin–orbit coupling or phonons, as the bare bands' conductivity masses, averaged over each edge's carriers at 300 K", "program": "The DFT code and BoltzTraP2 26.3.1"}, "notes": ["A carrier's mass is the harmonic mean over directions.", "The distance to the next band is the least at one k-point, among the states within 0.1 eV of the edge.", "The moments are held in their order, which a real crystal may have lost at 300 K. Another order, even of nearly the same energy, can halve or double a heavy mass.", "Values are capped at 50 mₑ. A heavier mass is only rough, and the interpolation's noise can make it far too light.", "The remaining notes are on the crystal's structure and ground state.", "r²SCAN+rVV10 can choose the wrong magnetic order, or give one to a crystal that really has none."], "caution": "Some of these results are doubtful; see the notes after them.", "structure": {"cell": {"a": 6.876, "c": 6.913}, "sites": [["Rb", "1a", 0, 0, 0], ["Ag", "1d", "1/3", "2/3", 0.5], ["Sb", "1f", "2/3", "1/3", 0.5], ["Cl", "6l", 0.381, 0.0221, 0.713]], "relaxed_in": "r²SCAN+rVV10", "starting_structure": "a calculated one from the Alexandria database"}, "values": {"electron_mass_mₑ": "over 50", "electron_masses_by_direction_mₑ": {"in the ab plane": "over 50", "along c": 49}, "electron_density_of_states_mass_mₑ": 10, "effective_density_of_conduction_states_at_300_K_per_cm3": 8.5e+20, "distance_to_the_next_conduction_band_of_its_spin_eV": 3.41, "hole_mass_mₑ": "over 50", "hole_masses_by_direction_mₑ": {"in the ab plane": "over 50", "along c": "over 50"}, "hole_density_of_states_mass_mₑ": 23, "effective_density_of_valence_states_at_300_K_per_cm3": 2.8e+21, "distance_to_the_next_valence_band_of_its_spin_eV": 0.25}, "ground_state": {"method": "r²SCAN+rVV10", "program": "dft", "energy_above_hull_meV_per_atom": 91, "magnetic_order": "antiferromagnetic", "kind_of_order_is_decided_in_this_method": false}, "notes_on_the_results": {"notes": ["Electrons: 100 mₑ in the ab plane and 49.3 along c, with a harmonic mean of 75. Their density-of-states mass, with all bands and valleys, is 10.5 mₑ. At the edge's own wavevector, the next band of its spin lies 3.61 eV higher. Among the states within 0.1 eV of the edge, that vertical distance falls to about 3.41 eV.", "Holes: 71 mₑ in the ab plane and 120 along c, with a harmonic mean of 83. Their density-of-states mass, with all bands and valleys, is 23.4 mₑ. At the edge's own wavevector, the next band of its spin lies 0.38 eV lower. Among the states within 0.1 eV of the edge, that vertical distance falls to about 0.25 eV.", "The gap of these bands, 0.41 eV, is well under HSE06's, 0.95, so their edges may be other states than the real ones, or have other shapes.", "The magnetic cell is twice as large as the crystal's primitive cell. That folds the bands, so the next band can be the same one, brought from another wavevector.", "The remaining notes are on the crystal's structure and ground state.", "The magnetic order is undecided, since the lowest states are too close to rank with confidence.", "The gap depends on the order: in r²SCAN+rVV10 and on the same k-points, another state, with a net moment of 1.0 μB per formula unit, has a gap that is 0.26 eV narrower.", "In r²SCAN+rVV10, a gap as narrow as this crystal's is often half the real one, or less."], "on_the_method": {"known_error": "We have no test on magnets or on bands as narrow as its electrons' and holes', whose masses depend strongly on the functional, and whose real carriers often hop as small polarons."}}, "run_times": {"this_property": ["r²SCAN+rVV10 single point with band energies, 5 runs (18 atoms, 75 k-points, spin-polarised): from 11 s (bands at 17 k-points) to 5.1 min (bands at 320 k-points) on 16 vCPUs, summing to 7.7 min.", "BoltzTraP2, band interpolation and Boltzmann transport (18 atoms, 12 bands, 23 irreducible k-points): 3 s on 4 vCPUs (Intel Xeon).", "Together these used 2.1 vCPU-hours."]}}